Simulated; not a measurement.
{"formula": "SrCaGaGeN", "space_group": "P2_1/m", "property": "Bader charges", "method": {"name": "r²SCAN, with Bader's analysis of the density", "program": "our DFT code", "known_error": "In our tests on over 100 crystals, our DFT code's and VASP's mean charges of an element differed by 0.01 e in the median, and by about 0.3 e at most, in perchlorates, where our DFT code's match a calculation with all the electrons."}, "notes": ["A Bader charge is not an oxidation state: in a salt it's usually smaller, and in an alloy it also counts how the atoms share the space.", "Our own script averages the atoms' charges, and gives any maximum of the density on a bond between two like atoms of a non-metal or metalloid to those atoms."], "caution": "The crystal's structure or ground state is in some doubt; see the notes after the results.", "values": {"mean_charges_e": {"Sr": 1.42, "Ca": 1.44, "Ga": 0.3, "Ge": -1.34, "N": -1.83}, "mean_basin_volumes_Å3": {"Sr": 20.1, "Ca": 13.8, "Ga": 19.1, "Ge": 36.7, "N": 19.2}}, "structure": {"cell": {"a": 6.769, "b": 3.995, "c": 8.494, "beta": 108.36}, "sites": [["Sr", "2e", 0.1914, 0.25, 0.3765], ["Ca", "2e", 0.1876, 0.25, 0.9669], ["Ga", "2e", 0.5345, 0.25, 0.7734], ["Ge", "2e", 0.6795, 0.25, 0.2882], ["N", "2e", 0.8276, 0.25, 0.8421]], "relaxed_in": "r²SCAN", "starting_structure": "a calculated one from the Open Quantum Materials Database"}, "ground_state": {"method": "r²SCAN", "program": "our DFT code", "energy_above_hull_meV_per_atom": 0, "magnetic_order": "none"}, "notes_on_the_results": {"notes": ["The remaining notes are on the crystal's structure and ground state.", "In r²SCAN, a gap as narrow as this crystal's is often half the real one, or less."]}, "run_times": {"this_property": ["Our DFT code, r²SCAN single point with Bader charges (10 atoms, 168 k-points): 18 s on 4 vCPUs (AMD EPYC)."]}}